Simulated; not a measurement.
{"formula": "ZnO", "space_group": "F-43m", "property": "point defect", "of": {"defect": "S on O's site"}, "method": {"name": "DD-RSH-CAM supercell at one k-point, with the atoms held where r²SCAN left them after a search in PBEsol, and corrected for its size", "program": "VASP 6.6.1, with our DFT code for the band gap and the permittivities, and pydefect 0.10.1 for the correction", "known_error": "This sort of defect wasn't checked systematically, but donors' levels deeper than 0.1 eV were 0.4 eV from measured ones on average, and anion vacancies' 0.2 eV."}, "notes": ["An electron that might trap itself beside it wasn't sought. Only the nearest neighbours are listed, so longer bonds may be left out.", "In our tests on nine oxides of Zn, Cd or main-group metals, DD-RSH-CAM's gap was always wider than the measured one, by 0.7 eV on average. So this gap may be too wide, and levels may lie nearer one edge or both than is given.", "The remaining notes are on the crystal's structure and ground state.", "A real form can lie above another if it is made at high pressure or temperature. DFT can also misrank two forms, as r²SCAN puts rutile above anatase, and hcp Co above bcc.", "The gap of an oxide of Zn, Cd, In or tetravalent Sn in r²SCAN is often half the real one."], "caution": "Some of these results are doubtful; see the notes after them.", "structure": {"cell": {"a": 4.553}, "sites": [["Zn", "4a", 0, 0, 0], ["O", "4c", 0.25, 0.25, 0.25]], "relaxed_in": "r²SCAN", "starting_structure": "a calculated one from the Materials Project"}, "values": {"host_band_gap_eV": 3.73, "stable_charges": [2, 0], "transition_levels": [{"charges": "+2/0", "above_valence_band_eV": 0.94, "below_conduction_band_eV": 2.78}]}, "ground_state": {"method": "r²SCAN", "program": "our DFT code", "energy_above_hull_meV_per_atom": 9, "magnetic_order": "none"}, "notes_on_the_results": {"notes": ["Charges from +2 to −2 were calculated, in a supercell of 54 atoms whose images lie 9.7 Å apart. There, at one mean-value k-point, away from Γ, VASP relaxed 13 defect structures with PBEsol, and then, with r²SCAN, the best at each charge that the defect held. A relaxation stops, often at its first step in the second functional, once it is predicted to gain under 4 meV more in the first or 8 meV in the second, and that gain is counted. One that runs out of steps may have up to 50 meV left. The size correction (after Kumagai and Oba) uses a static permittivity of 9.3.", "VASP then ran DD-RSH-CAM on three of the defect's structures and on the perfect cell, with the atoms held. Those are the states that were stable in r²SCAN or might become so, and the hybrid hasn't tested any other charge. The valence-band top is the perfect cell's highest level, moved by r²SCAN's step from its k-point to the true top, and the gap of 3.7 eV is DD-RSH-CAM's by our DFT code. DD-RSH-CAM's share of exact exchange falls from 100% at short range to 22% at long range, which is the inverse of the crystal's electronic permittivity, and is half way between at 0.3 Å.", "As the Fermi level rises through the gap, the defect's charge goes from +2 to 0. (+2/0) lies 0.94 eV above the valence-band top and 2.78 eV below the conduction-band bottom. It takes more than one electron at once (negative U), and there the charge +1 lies 0.24 eV higher. No negative state was found to be stable in the gap.", "Counting from the valence-band top, the study from r²SCAN's energies, in HSE06's gap of 2.4 eV, has no level in the gap.", "At a charge of 0, it has 4 Zn at 2.20 Å, where O had 4 Zn at 1.97 Å. At a charge of +2, it has 1 O at 1.73 Å, where O had 4 Zn at 1.97 Å (of which 4 Zn are now 2.27 to 2.60 Å away), and lies 0.6 Å off the site, and one O atom has moved 0.9 Å towards the defect's site.", "At a charge of +2, DD-RSH-CAM leaves a force of 1.3 eV/Å, net of any in the perfect cell, on an atom, so that state might gain up to some tenths of an eV by relaxing.", "The remaining notes are on the crystal's structure and ground state.", "The crystal lies 9 meV per atom above another structure of this formula, a measured one (COD 2300450) in space group P6_3mc."]}, "run_times": {"this_property": ["Our DFT code, r²SCAN DFPT permittivity and Born charges with their ground state (2 atoms, 10×10×10 k-mesh, further k-points of its own for the field's response): 15 s on 4 vCPUs (Intel Xeon Platinum 8488C).", "Our DFT code, RPA@r²SCAN dielectric matrix at one q-point with its ground state (2 atoms, 16 k-points, 212 empty bands, 150 eV screening cutoff): 2 s on 4 vCPUs (AMD EPYC).", "Our DFT code, DD-RSH-CAM single point (2 atoms, 9×9×9 k-mesh): 8 s on 16 vCPUs (AMD EPYC).", "Our DFT code, r²SCAN single point (2 atoms, 7×7×7 k-mesh): 4 s on 4 vCPUs (AMD EPYC).", "Our DFT code, HSE06 single point (2 atoms, 9×9×9 k-mesh): 6 s on 16 vCPUs (AMD EPYC).", "Our DFT code, r²SCAN single point with band energies (2 atoms, 9×9×9 k-mesh, bands at 4 k-points): 6 s on 4 vCPUs (Intel Xeon).", "Our DFT code, r²SCAN DFPT Γ-point phonons, permittivity and Born charges with their ground state (2 atoms, 10×10×10 k-mesh, further k-points of its own for the field's response): 13 s on 4 vCPUs (AMD EPYC).", "pydefect, finite-size charge corrections, 17 runs: 1 to 3 s each on 4 vCPUs (AMD EPYC), summing to 36 s.", "Its runs, timed or not, include those on the perfect crystal, and the semilocal search for the defect's structures."]}}